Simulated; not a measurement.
{"formula": "ScIn(BO3)2", "space_group": "R-3", "property": "point defect", "of": {"defect": "In on Sc's site"}, "method": {"name": "DD-RSH-CAM supercell at one k-point, with the atoms held where r²SCAN left them after a search in PBEsol, and corrected for its size", "program": "VASP 6.6.1, with our DFT code for the band gap and the permittivities, and pydefect 0.10.1 for the correction"}, "notes": ["Charges from +2 to −2 were calculated, in a supercell of 80 atoms whose images lie 9.6 Å apart. There, at one mean-value k-point, away from Γ, VASP relaxed 15 defect structures with PBEsol, and then, with r²SCAN, the best at each charge that the defect held. A relaxation stops, often at its first step in the second functional, once it is predicted to gain under 4 meV more in the first or 8 meV in the second, and that gain is counted. One that runs out of steps may have up to 50 meV left. The size correction (after Kumagai and Oba) uses a static permittivity of 10.4 to 10.9 by axis.", "VASP then ran DD-RSH-CAM on four of the defect's structures and on the perfect cell, with the atoms held. Those are the states that were stable in r²SCAN or might become so, and the hybrid hasn't tested any other charge. The valence-band top is the perfect cell's highest level, moved by r²SCAN's step from its k-point to the true top, and the gap of 7.6 eV is DD-RSH-CAM's by our DFT code. DD-RSH-CAM's share of exact exchange falls from 100% at short range to 28% at long range, which is the inverse of the crystal's electronic permittivity, and is half way between at 0.3 Å.", "An electron that might trap itself beside it wasn't sought. Only the nearest neighbours are listed, so longer bonds may be left out.", "In our tests on nine oxides of Zn, Cd or main-group metals, DD-RSH-CAM's gap was always wider than the measured one, by 0.7 eV on average. So this gap may be too wide, and levels may lie nearer one edge or both than is given.", "The remaining notes are on the crystal's structure and ground state.", "The gap in r²SCAN is typically 20 to 30% too narrow, by our tests."], "caution": "Some of these results are doubtful; see the notes after them.", "values": {"host_band_gap_eV": 7.65, "stable_charges": null, "transition_levels": [{"charges": "+1/0", "above_valence_band_eV": null, "below_conduction_band_eV": null}, {"charges": "0/-2", "above_valence_band_eV": null, "below_conduction_band_eV": null}]}, "structure": {"cell": {"a": 4.804, "c": 15.387}, "sites": [["Sc", "3a", 0, 0, 0], ["In", "3b", 0, 0, 0.5], ["B", "6c", 0, 0, 0.2503], ["O", "18f", 0.0084, 0.2907, 0.7493]], "relaxed_in": "r²SCAN", "starting_structure": "a calculated one, made by putting other elements into a structure from the Materials Project or the Crystallography Open Database and relaxing it with the learned potential PET-OMat"}, "ground_state": {"method": "r²SCAN", "program": "our DFT code", "energy_above_hull_meV_per_atom": 0, "magnetic_order": "none"}, "notes_on_the_results": {"notes": ["The study in r²SCAN has these doubts. At a charge of −2, but for the move of the conduction-band bottom to HSE06's, electrons are bound hardly more deeply than in the perfect crystal, if at all, and may lie on the host. So that charge isn't counted. A hole traps itself beside it by 0.55 eV, and in the perfect crystal by 0.54 eV, so the defect hardly binds it, and the energy and levels at a charge of +1 aren't counted. Whether a charge more negative than 0 is stable isn't known, since that turns on an energy that this method can't give. The hybrid ran only on its structures, so a level beside a charge of +1 and −2 isn't settled here either.", "As the Fermi level rises through the gap, the defect's charge seems to go from +1 to 0, then −2. (+1/0) isn't settled, and came out 1.20 eV above the valence-band top and 6.44 eV below the conduction-band bottom. (0/−2) isn't settled, and came out 6.91 eV above the valence-band top and 0.73 eV below the conduction-band bottom. It takes more than one electron at once (negative U), and there the charge −1 lies 0.62 eV higher.", "Counting from the valence-band top, the study from r²SCAN's energies, in HSE06's gap of 6.0 eV, has (+1/0) at 0.55 eV; (0/−2) at 5.68 eV. That puts (+1/0) 5.43 eV and (0/−2) 0.29 eV below HSE06's conduction-band bottom. That study's energy at a charge of +1 isn't plain r²SCAN's, whose self-interaction tends to spread a carrier. The trapped hole's energy is taken from its orbital, as calculated in the same structure without that carrier. Not all of that study's levels are settled.", "At a charge of 0, it has 6 O at 2.16 Å, where Sc had 6 O at 2.12 Å. At a charge of +1, with one unpaired electron and 76% of the atoms' spin on one O, it has 6 O at 2.12 to 2.31 Å, where Sc had 6 O at 2.12 Å. At a charge of −2, it has 6 O at 2.04 to 2.20 Å, where Sc had 6 O at 2.12 Å.", "At a charge of +1, DD-RSH-CAM leaves a force of 1.6 eV/Å, net of any in the perfect cell, on an atom, so that state might gain up to some tenths of an eV by relaxing. With self-interaction taken out, the study in r²SCAN traps a hole 0.55 eV from the valence-band top, at a charge of +1. Methods can differ by half an eV or more on such a carrier, even on one structure."], "on_the_method": {"known_error": "This sort of defect wasn't checked systematically, but donors' levels deeper than 0.1 eV were 0.4 eV from measured ones on average, and anion vacancies' 0.2 eV."}}, "run_times": {"this_property": ["Our DFT code, r²SCAN DFPT permittivity and Born charges with their ground state (10 atoms, 100 k-points, further k-points of its own for the field's response): 7 s on 16 vCPUs (AMD EPYC).", "Our DFT code, RPA@r²SCAN dielectric matrix at one q-point with its ground state (10 atoms, 4 k-points, 920 empty bands, 150 eV screening cutoff): 7 s on 16 vCPUs (Intel Xeon).", "Our DFT code, DD-RSH-CAM single point (10 atoms, 4×4×4 k-mesh): 10 s on 16 vCPUs (AMD EPYC).", "Our DFT code, DD-RSH-CAM's screened stand-in single point with band energies (10 atoms, 4×4×4 k-mesh, bands at 1 k-point): 25 s on 16 vCPUs (Intel Xeon).", "Our DFT code, r²SCAN single point (10 atoms, 100 k-points): 7 s on 4 vCPUs (Intel Xeon Platinum 8488C).", "Our DFT code, HSE06 single point with band energies (10 atoms, 4×4×4 k-mesh, bands at 1 k-point): 16 s on 16 vCPUs (AMD EPYC).", "Our DFT code, r²SCAN single point with band energies (10 atoms, 196 k-points, bands at 4 k-points): 6 s on 4 vCPUs (Intel Xeon).", "Our DFT code, r²SCAN DFPT Γ-point phonons, permittivity and Born charges with their ground state (10 atoms, 100 k-points, further k-points of its own for the field's response): 15 s on 16 vCPUs (AMD EPYC).", "pydefect, finite-size charge corrections, 21 runs: 2 to 5 s each on 4 vCPUs (AMD EPYC), summing to 61 s.", "Its runs, timed or not, include those on the perfect crystal, and the semilocal search for the defect's structures."]}}